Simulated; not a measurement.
{"formula": "Pa2NpO6", "space_group": "P-3m1", "property": "electric field gradients and quadrupole couplings", "method": {"name": "r²SCAN+U (U = 1 eV on Np)", "program": "dft", "known_error": "In our tests on 74 crystals, none a known magnet or with a U, 83 quadrupole couplings lay typically 10% from the measured ones, but small ones can be far off, and in four salts with nearly degenerate d orbitals Fe's Mössbauer splittings were mostly 1.6 to 3 times too large."}, "notes": ["The gradients are for atoms at rest. Vzz is the tensor's principal value of largest size. A coupling is the size of eQVzz/h, for the isotope's tabulated quadrupole moment Q (Stone, IAEA, INDC(NDS)-0833, 2021). A site's number counts its element's sites in the structure's order.", "Spin–orbit coupling is left out, which can move the gradients at and beside Pa and Np. In our tests it moved some heavy elements' by next to nothing, and Bi's in Bi₂Se₃ by over half.", "The gradients are those of the magnetic state, whose order, uneven filling of the orbitals or slight distortion can give a site a gradient or an asymmetry that the structure's symmetry forbids. Where it makes a site's atoms differ, the largest is given. An NQR line leaves out the hyperfine field of that order, which would split it.", "The remaining notes are on the crystal's structure and ground state.", "Few compounds of Pa have been made, so a missing competing phase is likelier than usual.", "A partly filled 5f shell has several states in r²SCAN, and a calculation can end in one that is up to 0.1 eV per atom above the lowest, with another gap and another ranking of the magnetic orders.", "The ground state's moments on protactinium and neptunium are the spins alone, without the orbital moments that spin–orbit coupling brings. The real moments on protactinium and neptunium, and their order, may be quite different, or they may vanish.", "r²SCAN+U can choose the wrong magnetic order, or give one to a crystal that really has none."], "caution": "The crystal's structure or ground state is in some doubt; see the notes after the results.", "structure": {"cell": {"a": 3.9, "c": 9.43}, "sites": [["Pa", "2d", "1/3", "2/3", 0.3328], ["Np", "1a", 0, 0, 0], ["O", "2c", 0, 0, 0.2667], ["O", "2d", "1/3", "2/3", 0.1004], ["O", "2d", "1/3", "2/3", 0.5811]], "relaxed_in": "r²SCAN+U (U = 1 eV on Np)", "starting_structure": "a calculated one from the Alexandria database"}, "values": {"sites": {"Pa": {"Vzz_1e21_V_per_m2": null}, "Np": {"Vzz_1e21_V_per_m2": null}, "O1": {"Vzz_1e21_V_per_m2": -0.39, "asymmetry": 0.1, "Vzz_axis": "towards a neighbouring Np", "isotope": "17O", "quadrupole_coupling_size_MHz": 0.239, "highest_NQR_line_MHz": 0.071}, "O2": {"Vzz_1e21_V_per_m2": -0.54, "asymmetry": 0.2, "Vzz_axis": "towards a neighbouring Pa", "isotope": "17O", "quadrupole_coupling_size_MHz": 0.335, "highest_NQR_line_MHz": 0.1}, "O3": {"Vzz_1e21_V_per_m2": 0.39, "asymmetry": 0.2, "Vzz_axis": "towards a neighbouring Pa", "isotope": "17O", "quadrupole_coupling_size_MHz": 0.241, "highest_NQR_line_MHz": 0.072}}}, "ground_state": {"method": "r²SCAN+U", "program": "dft", "energy_above_hull_meV_per_atom": 0, "magnetic_order": "ferromagnetic"}, "notes_on_the_results": {"notes": ["In 10²¹ V/m², Vzz comes out as −11.9 (asymmetry 0.25) at Pa and −5.74 (asymmetry 0.67) at Np. That isn't given as a value, since the f shell may be partly filled, and this calculation can't be relied on for which of its orbitals are filled.", "By Löwdin's projections, O1's p orbital along the axis of Vzz holds 1.62 electrons, and the two across it 1.60 each on average; O2's p orbital along the axis of Vzz holds 1.60 electrons, and the two across it 1.62 each on average; O3's p orbital along the axis of Vzz holds 1.60 electrons, and the two across it 1.61 each on average. These counts move charge from anions to cations, so they compare only between sites with like neighbours, and to about 0.03 electron. In our tests an imbalance of under 0.2 electron followed the gradient poorly.", "The remaining notes are on the crystal's structure and ground state.", "A distortion to a lower symmetry strains the crystal by up to 0.5%, which is averaged out in the structure that is given.", "The electrons with a U may settle in several states, and this is the lowest that a search found in this cell.", "r²SCAN puts the filled 5f levels of protactinium too high and the empty ones too low, which can close a gap, and then makes its magnetic order unreliable. Such salts are usually insulators, so the real crystal may well have a gap.", "Spin–orbit coupling takes the ground state's density of states at the Fermi level from 0.31 to 0.45 per eV per atom."]}, "run_times": {"this_property": ["r²SCAN+U single point with electric field gradients, 2 runs (9 atoms, spin-polarised): 65 s (1,536 k-points) and 2.2 min (3,087 k-points) on 16 vCPUs (AMD EPYC).", "r²SCAN+U single point (9 atoms, 720 k-points, spin-polarised): 41 s on 16 vCPUs (AMD EPYC).", "Together these used 63 vCPU-minutes."]}}